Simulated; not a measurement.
{"formula": "Mg2Ir3PtSn4", "space_group": "P-4m2", "property": "Mössbauer parameters", "of": {"nucleus": "193Ir"}, "method": {"name": "r²SCAN", "program": "dft", "known_error": "These runs use's own PAW data, which differ from the ground state's."}, "notes": ["Spin–orbit coupling is left out, which can move the gradients at and beside Pt, Ir and Sn. In our tests it moved some heavy elements' by next to nothing, and Bi's in Bi₂Se₃ by over half."], "structure": {"cell": {"a": 4.163, "c": 11.781}, "sites": [["Mg", "2g", 0, 0.5, 0.275], ["Pt", "1a", 0, 0, 0], ["Ir", "1b", 0.5, 0.5, 0], ["Ir", "2g", 0, 0.5, 0.6426], ["Sn", "1c", 0.5, 0.5, 0.5], ["Sn", "1d", 0, 0, 0.5], ["Sn", "2g", 0, 0.5, 0.8623]], "relaxed_in": "r²SCAN", "starting_structure": "a guess, made by putting other elements into a known structure and scaling its cell"}, "values": {"sites": {"Ir1": {"isomer_shift_mm_per_s": -0.81, "quadrupole_splitting_mm_per_s": 2.36, "Vzz_1e21_V_per_m2": 15.3, "asymmetry": 0, "Vzz_axis": "along c"}, "Ir2": {"isomer_shift_mm_per_s": 0.08, "quadrupole_splitting_mm_per_s": -2.24, "Vzz_1e21_V_per_m2": -14.5, "asymmetry": 0.12, "Vzz_axis": "along c (towards a neighbouring Sn)"}}, "mean_isomer_shift_mm_per_s": -0.21}, "ground_state": {"method": "r²SCAN", "program": "dft", "energy_above_hull_meV_per_atom": 258, "magnetic_order": "none"}, "notes_on_the_results": {"notes": ["The parameters are for atoms at rest. Velocities are for the γ ray of 73 keV. The splitting has the sign of eQVzz, for the ground level's tabulated quadrupole moment Q of +751 mb (Stone, IAEA, INDC(NDS)-0833, 2021). A site's number counts its element's sites in the structure's order.", "By Löwdin's projections in the DFT code, Ir1's d orbitals hold 8.24 electrons, and dxy + dx²−y² − (dxz + dyz)/2 − dz² is −0.15, with z along the axis of Vzz; Ir2's d orbitals hold 8.39 electrons, and dxy + dx²−y² − (dxz + dyz)/2 − dz² is +0.08, with z along the axis of Vzz. These counts move charge from anions to cations, so they compare only between sites with like neighbours, and to about 0.03 electron. A positive imbalance makes Vzz more positive, but uneven p orbitals, which aren't counted, often outweigh it.", "The isomer shift is against Ir metal, from the density at the nucleus by a straight line that is fitted to the measured shifts of 7 sites. So few sites make the known error itself unsure, and five of them are complex ions, which we calculated in salts of our own choice."]}, "run_times": {"this_property": ["r²SCAN single point with electric field gradients (10 atoms, 1,960 k-points): 2.7 min on 4 vCPUs (Intel Xeon).", "r²SCAN single point with electric field gradients on a coarser k-mesh as a check (10 atoms, 968 k-points): 78 s on 4 vCPUs (Intel Xeon).", "r²SCAN single point (10 atoms, 432 k-points): 39 s on 4 vCPUs (AMD EPYC).", "Together these used 19 vCPU-minutes."]}}